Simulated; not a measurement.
{"material": "amorphous Ba₀.₈La₀.₂O₁.₁ on GaN", "family": "amorphous insulators on GaN and silicon carbide", "design": {"channel": "GaN", "host": "Ba", "guest": "La", "share": 0.2, "nitrogen": 0}, "what": "one cell of amorphous Ba₀.₈La₀.₂O₁.₁", "formula": "Ba32La8O44", "method": "Quenched from the melt with the learned potential PET-MAD, which also gave the vibrations, and relaxed with its cell in r²SCAN (our DFT code). The gap with vibrations is from one snapshot, so its difference from the gap at rest is noisy. A gap is at Γ. It passes over one filled level for every 20 anions, and up to as many empty ones that are spread over fewer than ten atoms. Our DFT code is version 0.2.0, and VASP is version 6.6.1, in our patched build r10. PET-MAD gives forces in two ways, as the gradient of its energy and by a quicker direct prediction, which needn't agree with it. This cell was quenched with the gradient, and the glasses in the method's own check against measurements with the direct forces. The optical permittivity is from r²SCAN in VASP.", "check_against_measurements": {"summary": "Barriers for holes were compared with 18 photoemission values from three groups, mostly of simple oxides on GaN. A change of insulator within one group's values was 0.63 eV off, against 1.03 eV for predicting no change, but among the metal oxides alone it was hardly better than predicting no change. Barriers for electrons failed the same check (1.6 eV off, no better than no change), and oxynitrides, the interface's own dipole and the other properties are unchecked.", "properties": {"barrier for holes": {"bar": "missed, with an error in a change of 0.63 eV, where 0.5 was allowed and predicting no change gives 1.03", "least_change_taken_as_resolved": "0.65 eV"}}, "failed": {"barrier for electrons": "an error in a change of 1.63 eV, against a bar of 0.50 and 1.60 for predicting no change"}}, "known_limit": "Against 12 measured cases on GaN and SiC, ten of this method's conduction edges were within about 0.8 eV, as often high as low. MgO's was about 3 eV too low, and that of an oxide of Al and Ti 1.5 eV too high. So a change in the barrier for electrons between insulators was no better than predicting none.", "caveats": ["By our own rule, a cell is partly crystallised if its cations' strongest Bragg peak is over half a perfect crystal's. Glassy ones have 0.15 to 0.4 of it, and some lie between.", "The hybrid's gaps of these glasses can miss those of real films by about 2 eV either way. Silica's is 9.9 eV against a measured 8.9 (Afanas'ev and Stesmans, 2000), and MgO's barriers on GaN are 2.3 eV for holes and 0.1 for electrons, against a measured 1.2 and 2.8 (Supardan and colleagues, 2019)."], "quench_ps": 13.8, "partly_crystallised": false, "density_g_cm3": 5.658, "optical_permittivity_zz": 3.827, "gap_ev": {"r2scan": 3.155, "hse06": 4.031, "dielectric_dependent_pbe0": 4.85, "dielectric_dependent_pbe0_with_vibrations": 4.458}, "cations": {"Ba": {"anions_around": 5.125, "median_bond_angstrom": 2.687}, "La": {"anions_around": 5.375, "median_bond_angstrom": 2.412}}, "largest_force_left_ev_angstrom": 0.056, "structure_from_learned_potential": {"lattice_angstrom": [[12.255, 0.0, 0.0], [0.0, 12.255, 0.0], [0.0, 0.0, 12.255]], "sites_fractional": [["Ba", 0.7347, 0.8152, 0.7776], ["O", 0.8851, 0.3204, 0.5103], ["Ba", 0.0915, 0.7607, 0.3113], ["Ba", 0.329, 0.6514, 0.5132], ["O", 0.6915, 0.1064, 0.2919], ["Ba", 0.996, 0.7353, 0.939], ["Ba", 0.0164, 0.9364, 0.5005], ["O", 0.2644, 0.795, 0.9531], ["O", 0.8009, 0.6848, 0.9651], ["Ba", 0.8539, 0.635, 0.1947], ["Ba", 0.3614, 0.0617, 0.1574], ["O", 0.9447, 0.8479, 0.7427], ["Ba", 0.5363, 0.2243, 0.3933], ["La", 0.5891, 0.9202, 0.3099], ["O", 0.7243, 0.7988, 0.2418], ["O", 0.1659, 0.1356, 0.1066], ["O", 0.2521, 0.9017, 0.2239], ["O", 0.4156, 0.1748, 0.5624], ["La", 0.9971, 0.2902, 0.6624], ["Ba", 0.232, 0.2121, 0.9203], ["O", 0.0627, 0.3461, 0.9288], ["Ba", 0.3136, 0.9381, 0.4262], ["La", 0.5444, 0.0326, 0.6072], ["La", 0.9671, 0.0281, 0.7969], ["O", 0.9925, 0.105, 0.6204], ["Ba", 0.2321, 0.1104, 0.6299], ["Ba", 0.7127, 0.4251, 0.5503], ["O", 0.7458, 0.2732, 0.0091], ["La", 0.0847, 0.1508, 0.2786], ["O", 0.0497, 0.6742, 0.1323], ["La", 0.3664, 0.6475, 0.92], ["Ba", 0.9727, 0.6588, 0.6336], ["O", 0.3089, 0.6076, 0.7356], ["O", 0.655, 0.2093, 0.583], ["Ba", 0.5411, 0.5469, 0.3012], ["Ba", 0.8398, 0.9863, 0.1772], ["O", 0.4996, 0.3483, 0.2206], ["Ba", 0.1287, 0.9417, 0.0543], ["O", 0.467, 0.764, 0.3594], ["O", 0.6681, 0.9365, 0.495], ["O", 0.151, 0.022, 0.8335], ["O", 0.0621, 0.467, 0.6093], ["O", 0.4729, 0.472, 0.5027], ["O", 0.7318, 0.508, 0.3549], ["O", 0.9179, 0.1883, 0.195], ["Ba", 0.1088, 0.4644, 0.1033], ["Ba", 0.7781, 0.3345, 0.2245], ["Ba", 0.3064, 0.3878, 0.3466], ["O", 0.2046, 0.2962, 0.7181], ["O", 0.2865, 0.4693, 0.9515], ["O", 0.2567, 0.5815, 0.3346], ["La", 0.9335, 0.2265, 0.0047], ["La", 0.1638, 0.4722, 0.7922], ["O", 0.4787, 0.6052, 0.082], ["O", 0.897, 0.449, 0.1065], ["Ba", 0.679, 0.219, 0.8052], ["O", 0.4546, 0.0533, 0.3339], ["O", 0.8873, 0.2202, 0.8043], ["Ba", 0.623, 0.753, 0.0527], ["O", 0.5433, 0.946, 0.1078], ["O", 0.0108, 0.5745, 0.8301], ["Ba", 0.4564, 0.9571, 0.8843], ["O", 0.1711, 0.8017, 0.5352], ["O", 0.3819, 0.9496, 0.6737], ["O", 0.4413, 0.1728, 0.9683], ["O", 0.6252, 0.0078, 0.776], ["Ba", 0.7403, 0.7274, 0.4499], ["Ba", 0.5512, 0.5984, 0.7129], ["O", 0.1622, 0.076, 0.4359], ["O", 0.5264, 0.7463, 0.8595], ["Ba", 0.6078, 0.1479, 0.0959], ["Ba", 0.8329, 0.4823, 0.912], ["Ba", 0.8051, 0.1231, 0.4757], ["Ba", 0.4207, 0.3471, 0.6638], ["Ba", 0.0005, 0.4644, 0.4113], ["O", 0.9336, 0.0263, 0.9853], ["O", 0.1226, 0.3417, 0.2923], ["O", 0.9937, 0.9613, 0.2949], ["Ba", 0.4794, 0.3956, 0.0114], ["O", 0.7438, 0.6422, 0.6456], ["O", 0.5823, 0.4173, 0.7935], ["Ba", 0.3382, 0.72, 0.1955], ["Ba", 0.2229, 0.8354, 0.7392], ["O", 0.9362, 0.6789, 0.4199]]}, "structure_after_r2scan": {"lattice_angstrom": [[12.631, -0.104, -0.044], [-0.104, 12.154, 0.154], [-0.044, 0.154, 11.874]], "sites_fractional": [["Ba", 0.7302, 0.8437, 0.7579], ["O", 0.8834, 0.3003, 0.4829], ["Ba", 0.1067, 0.7447, 0.3195], ["Ba", 0.3581, 0.6717, 0.5131], ["O", 0.6907, 0.084, 0.2577], ["Ba", 0.9773, 0.7566, 0.9445], ["Ba", 0.9838, 0.9126, 0.5055], ["O", 0.2865, 0.7799, 0.9616], ["O", 0.7945, 0.6839, 0.9608], ["Ba", 0.8387, 0.6353, 0.1939], ["Ba", 0.3757, 0.1172, 0.1941], ["O", 0.9407, 0.8589, 0.737], ["Ba", 0.49, 0.2358, 0.4375], ["La", 0.5833, 0.9181, 0.2998], ["O", 0.7303, 0.8158, 0.2358], ["O", 0.1852, 0.147, 0.1219], ["O", 0.2728, 0.913, 0.2254], ["O", 0.4375, 0.176, 0.6505], ["La", 0.9939, 0.2774, 0.6412], ["Ba", 0.236, 0.2268, 0.927], ["O", 0.0591, 0.3444, 0.9186], ["Ba", 0.2819, 0.9592, 0.422], ["La", 0.5284, 0.0106, 0.6162], ["La", 0.9904, 0.0293, 0.7958], ["O", 0.0294, 0.0921, 0.6049], ["Ba", 0.2429, 0.1166, 0.6347], ["Ba", 0.7212, 0.416, 0.5412], ["O", 0.7391, 0.2637, 0.9985], ["La", 0.0895, 0.1755, 0.2828], ["O", 0.0262, 0.684, 0.1385], ["La", 0.3751, 0.6302, 0.9072], ["Ba", 0.9567, 0.6568, 0.6391], ["O", 0.2923, 0.6086, 0.7251], ["O", 0.6567, 0.2114, 0.5558], ["Ba", 0.5321, 0.5338, 0.3031], ["Ba", 0.8673, 0.9809, 0.1867], ["O", 0.4519, 0.3393, 0.2423], ["Ba", 0.1473, 0.9503, 0.0686], ["O", 0.5067, 0.7432, 0.3643], ["O", 0.698, 0.9148, 0.5501], ["O", 0.1708, 0.0185, 0.8414], ["O", 0.0294, 0.4662, 0.6128], ["O", 0.476, 0.4803, 0.5204], ["O", 0.729, 0.4963, 0.3446], ["O", 0.9233, 0.189, 0.1866], ["Ba", 0.0834, 0.4815, 0.0873], ["Ba", 0.7686, 0.313, 0.2159], ["Ba", 0.2812, 0.401, 0.3556], ["O", 0.1889, 0.2991, 0.7038], ["O", 0.3132, 0.4365, 0.9131], ["O", 0.2697, 0.6134, 0.3376], ["La", 0.9219, 0.2301, 0.9909], ["La", 0.1495, 0.4738, 0.7805], ["O", 0.487, 0.5911, 0.0755], ["O", 0.8854, 0.4476, 0.0965], ["Ba", 0.669, 0.219, 0.7789], ["O", 0.4783, 0.0276, 0.4202], ["O", 0.884, 0.2015, 0.7837], ["Ba", 0.6204, 0.7467, 0.0392], ["O", 0.5138, 0.9203, 0.1174], ["O", 0.02, 0.5902, 0.8452], ["Ba", 0.4211, 0.9468, 0.8944], ["O", 0.1527, 0.8173, 0.5314], ["O", 0.3714, 0.9224, 0.6573], ["O", 0.4421, 0.1647, 0.9951], ["O", 0.6128, 0.0067, 0.8108], ["Ba", 0.7277, 0.7253, 0.4464], ["Ba", 0.5734, 0.5965, 0.7042], ["O", 0.2546, 0.1733, 0.3961], ["O", 0.5226, 0.7401, 0.8478], ["Ba", 0.6266, 0.086, 0.0361], ["Ba", 0.822, 0.491, 0.8983], ["Ba", 0.7841, 0.1087, 0.4602], ["Ba", 0.4042, 0.3725, 0.7025], ["Ba", 0.9711, 0.4701, 0.398], ["O", 0.9423, 0.023, 0.9853], ["O", 0.1028, 0.3743, 0.2797], ["O", 0.0333, 0.9825, 0.3095], ["Ba", 0.4937, 0.3779, 0.0217], ["O", 0.7569, 0.6212, 0.6434], ["O", 0.5897, 0.4179, 0.7997], ["Ba", 0.3637, 0.7428, 0.1837], ["Ba", 0.2104, 0.8172, 0.735], ["O", 0.9281, 0.6878, 0.4156]]}, "run_times": ["r²SCAN and HSE06 on the channel's crystal in our DFT code (4 atoms): 11 s on 16 vCPUs (Intel Xeon).", "melt and quench of the insulator on the channel with PET-MAD, 10 runs (261 atoms): 665 to 2,372 s each on 16 vCPUs (AMD EPYC, Intel Xeon).", "r²SCAN relaxation of the stack in our DFT code, 10 runs (351 atoms): 612 to 1,919 s each on 16 vCPUs (Intel Xeon).", "melt, quench and vibrations of the glass with PET-MAD, on its energy's gradient, 6 runs (84 atoms): 1,985 to 2,162 s each on 4 vCPUs (AMD EPYC).", "r²SCAN relaxation of the glass in our DFT code, 6 runs (84 atoms): 263 to 929 s each on 16 vCPUs (AMD EPYC, Intel Xeon).", "levels of the glass in our DFT code, once with HSE06 and twice with dielectric-dependent PBE0, 6 runs (84 atoms): 376 to 564 s each on 16 vCPUs (Intel Xeon)."]}